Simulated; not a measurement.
{"formula": "KCaBiBr6", "space_group": "P-31c", "property": "relaxed structure and formation energy", "method": {"name": "r²SCAN+rVV10", "program": "dft"}, "notes": ["A learned potential took the relaxation's first steps, and DFT finished it. No distortion of lower symmetry was looked for, except any that an order of spins or orbitals brings, so the crystal may be unstable against one.", "The values with spin–orbit coupling rest on a further run, with no atom moved. All the others leave it out. In our tests on four compounds of Pb, formation energies lay 0.12 eV per atom below measured enthalpies on average without the coupling, and 0.03 below with it.", "The hull is built from a list of measured and predicted phases of these elements, in the same method. Most of those were relaxed by a learned potential and then loosely by DFT, which in a few left the potential's cell as it was.", "Without spin–orbit coupling, which lowers free atoms of Tl, Pb, Bi and Po, the cohesive energy is too high.", "The formation energy is relative to bcc K, fcc Ca, rhombohedral Bi and solid Br₂.", "Our list of phases has no other structure of this formula, so none was compared.", "Without spin–orbit coupling, the gap in r²SCAN+rVV10 of a compound of Pb, Bi or Po can be far wider than the real one, as it is in PbTe and Bi₂Te₃.", "With spin–orbit coupling a gap in r²SCAN+rVV10 is usually too narrow, so it needn't be nearer the real one than the gap without."], "values": {"formation_energy_eV_per_atom": -1.578, "energy_above_hull_meV_per_atom": 13, "cohesive_energy_eV_per_atom": 3.2, "band_gap_eV": 4.14, "gap_is_direct": false, "least_direct_gap_eV": 4.17, "density_g_per_cm3": 3.93, "volume_Å3_per_atom": 36.08, "magnetic_order": "none", "formation_energy_with_spin_orbit_eV_per_atom": -1.533, "band_gap_with_spin_orbit_eV": 2.97, "least_direct_gap_with_spin_orbit_eV": 2.98, "dimensions_of_bonding": 3, "is_polar": false, "nearest_neighbours_Å": {"Bi–Br": 2.87, "Ca–Br": 2.88, "K–Br": 3.24}, "neighbours": {"K": "6 Br at 3.24 Å [KBr₆ octahedron, angles 87 to 93°]", "Ca": "6 Br at 2.88 Å [CaBr₆ octahedron, angles 84 to 96°]", "Bi": "6 Br at 2.87 Å [BiBr₆ octahedron, angles 84 to 96°]", "Br": "1 Bi at 2.87 Å, 1 Ca at 2.88 Å and 1 K at 3.24 Å"}, "lowest_mixture_of_other_formulas": [{"formula": "K2BiBr5", "space_group": "Pnma", "share_of_atoms": 0.444, "formation_energy_eV_per_atom": -1.449, "structure_is_by_analogy": true}, {"formula": "CaBr2", "space_group": "R-3m", "share_of_atoms": 0.333, "formation_energy_eV_per_atom": -2.298, "structure_is_from": "Alexandria"}, {"formula": "BiBr3", "space_group": "C2/m", "share_of_atoms": 0.222, "formation_energy_eV_per_atom": -0.814, "structure_is_from": "the Materials Project"}], "energy_above_that_mixture_meV_per_atom": 13}, "structure": {"cell": {"a": 7.405, "c": 13.675}, "sites": [["K", "2b", 0, 0, 0], ["Ca", "2c", "1/3", "2/3", 0.25], ["Bi", "2d", "2/3", "1/3", 0.25], ["Br", "12i", 0.0017, 0.3671, 0.6293]], "relaxed_in": "r²SCAN+rVV10", "before_relaxation": {"source": "a calculated one from the Alexandria database", "space_group": "P-31c", "cell": {"a": 7.513, "c": 14.537}, "sites": [["K", "2b", 0, 0, 0], ["Ca", "2c", "1/3", "2/3", 0.25], ["Bi", "2d", "2/3", "1/3", 0.25], ["Br", "12i", 0.0027, 0.3687, 0.6357]]}}, "notes_on_the_results": {"notes": ["Through its 6 Br, Ca shares edges with 3 Bi. Through its 6 Br, Bi shares edges with 3 Ca. That count leaves out K.", "The CaBr₂ in the mixture lies 7 meV per atom below a measured form, which is in space group Pnnm (COD 4031227).", "No moments survive from a start with parallel spins.", "The band gap is indirect, from a point near k = (0.2, 0.2, 0) to Γ. The least direct gap lies at a point near k = (0.26, 0.2, 0). Here k is in the reciprocal axes of the conventional cell."], "on_the_method": {"known_error": "On compounds with a large volume per atom in our tests, it missed measured formation enthalpies by 0.06 eV per atom and volumes by 1.7% on average. Its competing phases and elements may have used any of our builds. Put on one zero, their energies agreed within 0.13 meV per atom in nine of ten, but about one magnetic run in fifty ended in another state."}}, "run_times": {"relaxation_and_ground_state": ["The learned potential PET-MAD, first guess at the structure, which DFT may not use (18 atoms): 13 s on 4 vCPUs (AMD EPYC).", "r²SCAN+rVV10 single point, 2 runs (18 atoms): 14 s (12 k-points) and 28 s (18 k-points, spin-polarised) on 4 vCPUs (Intel Xeon).", "r²SCAN+rVV10 relaxation, 2 runs (18 atoms): 13 s (18 k-points, 7 steps) and 25 s (75 k-points, 2 steps) on 16 vCPUs.", "r²SCAN+rVV10 single point with band energies, 2 runs (18 atoms, 18 k-points): 10 s (bands at 53 k-points) and 13 s (bands at 29 k-points) on 16 vCPUs.", "r²SCAN+rVV10+SOC single point with band energies, 2 runs (18 atoms, 12 k-points): 9 s (bands at 10 k-points) and 19 s (with a search for the band edges over many further k-points) on 16 vCPUs (AMD EPYC).", "Together these used 27 vCPU-minutes."]}}